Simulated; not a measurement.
{"formula": "Mg2CuAl", "space_group": "P4mm", "property": "relaxed structure and formation energy", "method": {"name": "r²SCAN", "program": "dft", "known_error": "On alloys and other crystals with few anions or none in our tests, it missed measured formation enthalpies by 0.05 eV per atom and volumes by 1.5% on average. Its competing phases and elements may have used any of our builds. Put on one zero, their energies agreed within 0.13 meV per atom in nine of ten, but about one magnetic run in fifty ended in another state."}, "notes": ["A learned potential took the relaxation's first steps, and DFT finished it. No distortion of lower symmetry was looked for, except any that an order of spins or orbitals brings, so the crystal may be unstable against one.", "The hull is built from a list of measured and predicted phases of these elements, in the same method. Most of those were relaxed by a learned potential and then loosely by DFT, which in a few left the potential's cell as it was.", "In our tests the cohesive energies of 22 transition metals missed by 0.4 eV per atom on average, and a compound carries its elements' errors in proportion.", "The states at the Fermi level are averaged over about 0.1 eV.", "A label such as Mg1 counts that element's sites, in the structure's order.", "The formation energy is relative to hcp Mg, fcc Cu and fcc Al.", "Our list of phases has no other structure of this formula, so none was compared."], "structure": {"cell": {"a": 3.014, "c": 7.625}, "sites": [["Mg", "1a", 0, 0, 0], ["Mg", "1b", 0.5, 0.5, 0.318], ["Cu", "1a", 0, 0, 0.5456], ["Al", "1b", 0.5, 0.5, 0.7245]], "relaxed_in": "r²SCAN", "before_relaxation": {"source": "a calculated one from the Alexandria database", "space_group": "P4mm", "cell": {"a": 3.021, "c": 7.753}, "sites": [["Mg", "1a", 0, 0, 0], ["Mg", "1b", 0.5, 0.5, 0.3137], ["Cu", "1a", 0, 0, 0.5421], ["Al", "1b", 0.5, 0.5, 0.7248]]}}, "values": {"formation_energy_eV_per_atom": -0.054, "energy_above_hull_meV_per_atom": 107, "cohesive_energy_eV_per_atom": 2.78, "band_gap_eV": 0.0, "states_at_fermi_level_per_eV_per_atom": 0.33, "unenhanced_sommerfeld_coefficient_mJ_per_K2_per_mol_of_atoms": 0.77, "density_g_per_cm3": 3.34, "volume_Å3_per_atom": 17.32, "magnetic_order": "none", "dimensions_of_bonding": 3, "is_polar": true, "nearest_neighbours_Å": {"Cu–Al": 2.53, "Mg–Cu": 2.75, "Mg–Al": 2.99}, "neighbours": {"Mg1": "4 Al at 2.99 Å and 8 Mg (4 at 3.01 and 4 at 3.23 Å)", "Mg2": "4 Cu at 2.75 Å, 8 Mg (4 at 3.01 and 4 at 3.23 Å) and 1 Al at 3.10 Å", "Cu": "4 Al at 2.53 Å, 4 Mg at 2.75 Å and 4 Cu at 3.01 Å", "Al": "4 Cu at 2.53 Å, 5 Mg (4 at 2.99 and 1 at 3.10 Å) and 4 Al at 3.01 Å"}, "lowest_mixture_of_other_formulas": [{"formula": "MgCuAl", "space_group": "Cmcm", "share_of_atoms": 0.75, "formation_energy_eV_per_atom": -0.215, "structure_is_from": "our own calculations"}, {"formula": "Mg", "share_of_atoms": 0.25}], "energy_above_that_mixture_meV_per_atom": 107}, "notes_on_the_results": {"notes": ["No moments survive from a start with parallel spins."]}, "run_times": {"relaxation_and_ground_state": ["The learned potential PET-MAD, first guess at the structure, which DFT may not use (4 atoms): 9 s on 4 vCPUs (Intel Xeon).", "r²SCAN single point, 3 runs (4 atoms): from 5 s (432 k-points, light settings) to 8 s (432 k-points, spin-polarised, light settings) on 4 vCPUs (Intel Xeon), summing to 21 s.", "r²SCAN relaxation (4 atoms, 576 k-points, 11 steps): 20 s on 4 vCPUs (Intel Xeon).", "r²SCAN relaxation (4 atoms, 2,904 k-points, 9 steps): 9 s on 16 vCPUs (AMD EPYC).", "r²SCAN single point with band energies (4 atoms, 648 k-points, bands at 286 k-points): 10 s on 4 vCPUs (Intel Xeon).", "Together these used 6.4 vCPU-minutes."]}}